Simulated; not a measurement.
{"formula": "Na2BiPuO6", "space_group": "R3", "property": "Bader charges", "method": {"name": "r²SCAN+U (U = 1 eV on Pu), with Bader's analysis of the density", "program": "our DFT code", "known_error": "In our tests on over 100 crystals, our DFT code's and VASP's mean charges of an element differed by 0.01 e in the median, and by about 0.3 e at most, in perchlorates, where our DFT code's match a calculation with all the electrons."}, "notes": ["A Bader charge is not an oxidation state: in a salt it's usually smaller, and in an alloy it also counts how the atoms share the space.", "Our own script averages the atoms' charges, and gives any maximum of the density on a bond between two like atoms of a non-metal or metalloid to those atoms.", "The values leave out spin–orbit coupling.", "The remaining notes are on the crystal's structure and ground state.", "The ground state's two gaps alone don't show whether spin–orbit coupling has inverted the bands.", "With spin–orbit coupling a gap in r²SCAN+U is usually too narrow, unless the bands are inverted, so it needn't be nearer the real one than the gap without.", "r²SCAN+U can choose the wrong magnetic order, or give one to a crystal that really has none."], "caution": "The crystal's structure or ground state is in some doubt; see the notes after the results.", "values": {"mean_charges_e": {"Na": 0.89, "Bi": 2.08, "Pu": 2.74, "O": -1.1}, "mean_basin_volumes_Å3": {"Na": 8.7, "Bi": 17.3, "Pu": 13.3, "O": 15.8}}, "structure": {"cell": {"a": 5.785, "c": 14.779}, "sites": [["Na", "3a", 0, 0, 0], ["Na", "3a", 0, 0, 0.4948], ["Bi", "3a", 0, 0, 0.2236], ["Pu", "3a", 0, 0, 0.7189], ["O", "9b", 0.0195, 0.4078, 0.46], ["O", "9b", 0.0781, 0.7114, 0.3039]], "relaxed_in": "r²SCAN+U (U = 1 eV on Pu)", "starting_structure": "a calculated one from the Alexandria database"}, "ground_state": {"method": "r²SCAN+U", "program": "our DFT code", "energy_above_hull_meV_per_atom": 81, "magnetic_order": "antiferromagnetic"}, "notes_on_the_results": {"notes": ["The remaining notes are on the crystal's structure and ground state.", "The ground state's moments on plutonium are the spins alone, without the orbital moments that spin–orbit coupling brings. The real moments on plutonium, and their order, may be quite different, or they may vanish."]}, "run_times": {"this_property": ["Our DFT code, r²SCAN+U single point with Bader charges (20 atoms, 200 k-points, spin-polarised): 1.7 min on 16 vCPUs (AMD EPYC)."]}}